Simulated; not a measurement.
{"formula": "Sc4Bi2SbAs", "space_group": "P2/m", "property": "band gap", "method": {"name": "HSE06, without phonons or spin–orbit coupling, but for the values that name the coupling", "program": "dft", "known_error": "In our tests HSE06 closed several narrow gaps, of up to 0.3 eV, and an optical one of 0.75 eV. A zero can also be false where the real crystal has a lower symmetry."}, "structure": {"cell": {"a": 7.12, "b": 4.097, "c": 7.163, "beta": 109.25}, "sites": [["Sc", "2m", 0.2559, 0, 0.7356], ["Sc", "2n", 0.2664, 0.5, 0.2704], ["Bi", "1a", 0, 0, 0], ["Bi", "1e", 0.5, 0.5, 0], ["Sb", "1f", 0, 0.5, 0.5], ["As", "1g", 0.5, 0, 0.5]], "relaxed_in": "r²SCAN+rVV10", "starting_structure": "a calculated one from the Alexandria database"}, "values": {"band_gap_eV": 0.0, "band_gap_with_spin_orbit_eV": 0.0}, "ground_state": {"method": "r²SCAN+rVV10", "program": "dft", "energy_above_hull_meV_per_atom": 32, "band_gap_eV": 0.0, "band_gap_with_spin_orbit_eV": 0.0, "magnetic_order": "none"}, "notes_on_the_results": {"notes": ["When HSE06 is made self-consistent with spin–orbit coupling, there is still no gap."]}, "run_times": {"this_property": ["HSE06 single point with band energies (8 atoms, 80 k-points, bands at 6 k-points): 21 s on 16 vCPUs (AMD EPYC).", "r²SCAN+SOC single point with band energies (8 atoms, 128 k-points, with a search for the band edges over many further k-points): 22 s on 16 vCPUs (AMD EPYC).", "HSE06+SOC single point with band energies (8 atoms, 80 k-points, bands at 2 k-points): 1.9 min on 32 vCPUs (AMD EPYC).", "r²SCAN single point (8 atoms, 54 k-points): 9 s on 4 vCPUs (AMD EPYC).", "r²SCAN single point (8 atoms, 420 k-points): 13 s on 16 vCPUs (AMD EPYC).", "r²SCAN single point with band energies (8 atoms, 240 k-points, bands at 324 k-points): 15 s on 16 vCPUs (AMD EPYC).", "Together these used 81 vCPU-minutes."]}}